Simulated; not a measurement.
{"formula": "Ca2AlNbO6", "space_group": "P2_1/c", "property": "Seebeck coefficient against doping and temperature", "of": {"carriers": "holes"}, "method": {"name": "Boltzmann equation at a constant relaxation time, on HSE06's bands with spin–orbit coupling, as our own script fitted them to its levels and r²SCAN's", "program": "The DFT code and BoltzTraP2 26.3.1"}, "notes": ["BoltzTraP2 interpolated the bands from 246 k-points that symmetry leaves distinct, and misses further points near the edges by about 1 meV.", "Each mass is that of one parabolic band with as many holes and the same conductivity or Seebeck coefficient.", "The values without an axis are for grains of all orientations side by side. In so low a symmetry the axes are the conductivity's principal ones, which are found anew at each doping and temperature.", "While one sign of carrier conducts, the coefficient depends on how the relaxation time changes with energy, and not on its length. The second set of values has scattering in proportion to the density of states, which in doped crystals missed measurements by more, nearly always falling short, and sometimes had the wrong sign.", "Doping only moves the Fermi level in the static crystal's bands, which is crude at 10²¹ per cm³. Phonon drag and polarons are left out, and whether the crystal can be so doped or so heated isn't calculated.", "The remaining notes are on the crystal's structure and ground state.", "In a wide-gap oxide of Ti, V, Nb, Ta, Mo or W, the gap in r²SCAN is typically 0 to 15% below the measured edge of absorption, by our tests."], "caution": "Some of these results are doubtful; see the notes after them.", "structure": {"cell": {"a": 5.36, "b": 5.425, "c": 9.297, "beta": 125.07}, "sites": [["Ca", "4e", 0.2413, 0.0369, 0.749], ["Al", "2a", 0, 0, 0], ["Nb", "2d", 0.5, 0, 0.5], ["O", "4e", 0.1698, 0.2171, 0.4625], ["O", "4e", 0.2449, 0.7085, 0.462], ["O", "4e", 0.3172, 0.0164, 0.245]], "relaxed_in": "r²SCAN", "starting_structure": "a calculated one from the Open Quantum Materials Database"}, "values": {"net_doping_per_cm3": [1e+18, 1e+19, 1e+20, 1e+21], "seebeck_coefficient_microvolt_per_K": {"300 K": [782, 584, 386, 197], "600 K": [859, 661, 462, 266], "900 K": [895, 697, 498, 301]}, "seebeck_coefficient_with_scattering_by_density_of_states_microvolt_per_K": {"300 K": [725, 527, 330, 145], "600 K": [820, 622, 424, 231], "900 K": [869, 671, 473, 277]}, "seebeck_coefficient_by_axis_microvolt_per_K": {"best conducting": {"300 K": [777, 578, 381, 190], "600 K": [849, 650, 452, 256], "900 K": [888, 689, 491, 294]}, "second": {"300 K": [780, 582, 385, 197], "600 K": [856, 658, 460, 262], "900 K": [910, 712, 514, 316]}, "third": {"300 K": [791, 593, 395, 208], "600 K": [874, 675, 477, 281], "900 K": [887, 689, 490, 292]}}, "conductivity_over_relaxation_time_1e18_per_ohm_m_s": {"300 K": [0.0074, 0.074, 0.73, 7.0], "600 K": [0.006, 0.06, 0.6, 5.8], "900 K": [0.0051, 0.051, 0.51, 4.9]}, "conductivity_over_relaxation_time_by_axis_1e18_per_ohm_m_s": {"best conducting": {"300 K": [0.0085, 0.085, 0.85, 8.0], "600 K": [0.0065, 0.065, 0.64, 6.2], "900 K": [0.0052, 0.052, 0.52, 5.1]}, "second": {"300 K": [0.0073, 0.073, 0.73, 6.9], "600 K": [0.0059, 0.059, 0.59, 5.7], "900 K": [0.0051, 0.051, 0.51, 5.0]}, "third": {"300 K": [0.0062, 0.062, 0.62, 6.1], "600 K": [0.0056, 0.056, 0.56, 5.5], "900 K": [0.0049, 0.049, 0.49, 4.7]}}, "fermi_level_below_the_valence_band_top_eV": {"300 K": [-0.17, -0.11, -0.05, 0.02], "600 K": [-0.4, -0.28, -0.17, -0.04], "900 K": [-0.65, -0.47, -0.29, -0.11]}, "conductivity_mass_in_electron_masses": {"300 K": [3.8, 3.8, 3.8, 4.0], "600 K": [4.7, 4.7, 4.7, 4.9], "900 K": [5.6, 5.6, 5.6, 5.7]}, "seebeck_mass_in_electron_masses": {"300 K": [9.3, 9.3, 9.4, 9.4], "600 K": [8.5, 8.5, 8.5, 8.3], "900 K": [7.5, 7.5, 7.5, 7.4]}, "highest_power_factor_over_relaxation_time_1e10_W_per_m_K2_s": {"300 K": 27, "600 K": 41, "900 K": 45}, "doping_at_that_power_factor_per_cm3": {"300 K": 1e+21, "600 K": 1e+21, "900 K": 1e+21}, "seebeck_coefficient_at_that_power_factor_microvolt_per_K": {"300 K": 197, "600 K": 266, "900 K": 301}, "gap_of_these_bands_eV": 5.09}, "ground_state": {"method": "r²SCAN", "program": "dft", "energy_above_hull_meV_per_atom": 0, "magnetic_order": "none"}, "notes_on_the_results": {"notes": ["The bands are r²SCAN's, corrected by a fit to HSE06's own levels at 38 k-points. Near the edges the fit misses a point that is left out of it by about 5 meV, on average.", "The bands have a gap of 5.09 eV, against a gap of 4.02 eV in r²SCAN with spin–orbit coupling.", "Within 0.3 eV of their top, the valence bands have maxima at the zone-boundary point k = (0.5, 0.5, −0.5) (one valley, shared by 2 bands), at the zone-boundary point k = (0, 0, 0.5) (one valley, shared by 2 bands, 0.04 eV lower), at a point near k = (0.01, 0, −0.22) (2 valleys, 0.10 eV lower), at Γ (one valley, 0.18 eV lower) and further off at other points. Here k is in the reciprocal axes of the conventional cell. Valleys with a barrier of under 15 meV between them count as one.", "The highest power factor is sought among the dopings of 10¹⁷ to 10²¹ per cm³ that give the coefficient the carriers' own sign, and leave the Fermi level within 0.5 eV of the gap. At 300, 600 and 900 K it is still rising at one of those limits."], "on_the_method": {"known_error": "In our only tests with gaps over 1 eV in r²SCAN, on three oxides and TiCoSb, whose gaps reach 2.2 eV, it fell short of all 14 measured coefficients, typically by a third."}}, "run_times": {"this_property": ["r²SCAN+SOC single point with band energies, 6 runs (20 atoms, 36 k-points): from 12 s (bands at 4 k-points) to 42 s (bands at 73 k-points) on 16 vCPUs (AMD EPYC), summing to 2.9 min.", "Gaussian-process model of a hybrid's correction to the bands, 3 runs: 2 to 3 s each on 4 vCPUs (AMD EPYC), summing to 8 s.", "HSE06+SOC single point with band energies, 2 runs (20 atoms, 18 k-points, light settings): 1.9 min (bands at 12 k-points) and 3.0 min (bands at 18 k-points) on 16 vCPUs (AMD EPYC).", "BoltzTraP2, band interpolation and Boltzmann transport (20 atoms, 20 bands, 246 irreducible k-points): 7 s on 4 vCPUs (AMD EPYC).", "BoltzTraP2, band interpolation and search for valleys (20 atoms, 20 bands, 246 irreducible k-points): 2 s on 4 vCPUs (Intel Xeon).", "Together these used 2.1 vCPU-hours."]}}